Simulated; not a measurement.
{"formula": "In3GaO6", "space_group": "R-3", "property": "point defect", "of": {"defect": "interstitial O"}, "method": {"name": "r²SCAN supercell at one k-point, searched from several starting structures in PBEsol, relaxed in VASP, given its energies by single points in our DFT code, corrected for its size, and set against HSE06's band edges", "program": "VASP 6.6.1 for the supercells' structures, with our DFT code for their energies, our DFT code for the band edges and the permittivity, our DFT code for the search for higher spins, and pydefect 0.10.1 for the correction", "known_error": "This sort of defect wasn't checked systematically, but donors' levels deeper than 0.1 eV were 0.4 eV from measured ones on average, and anion vacancies' 0.6 eV; formation energies were 0.5 eV off for Schottky and Frenkel pairs, nearly all in halides, and a like calculation of neutral oxygen vacancies was 0.8 eV off. All those tests but the oxygen vacancies' had VASP's energies for the supercells, and not our DFT code's. For those energies the cells weren't relaxed again in our DFT code, which would usually change the energies only slightly. A capture's relaxation and emission peak are more sensitive to that."}, "notes": ["Charges from +2 to −2 were calculated, in a supercell of 80 atoms whose images lie 10.6 Å apart. There, at one mean-value k-point, away from Γ, VASP relaxed 19 defect structures with PBEsol, and then, with r²SCAN, the best at each charge that the defect held. A relaxation stops, often at its first step in the second functional, once it is predicted to gain under 4 meV more in the first or 8 meV in the second, and that gain is counted. One that runs out of steps may have up to 50 meV left. The size correction (after Kumagai and Oba) uses a static permittivity of 10.4 to 11.8 by axis.", "O₂ is taken as no richer than at 1000 K and 1 bar, and all else is at 0 K.", "The remaining notes are on the crystal's structure and ground state.", "The gap of an oxide of Zn, Cd, In or tetravalent Sn in r²SCAN is often half the real one."], "caution": "Some of these results are doubtful; see the notes after them.", "values": {"host_band_gap_eV": 3.0, "stable_charges": null, "transition_levels": [{"charges": "+2/+1", "above_valence_band_eV": null, "below_conduction_band_eV": null}, {"charges": "+1/0", "above_valence_band_eV": 1.12, "below_conduction_band_eV": 1.87}, {"charges": "0/-2", "above_valence_band_eV": 2.9, "below_conduction_band_eV": 0.1}], "formation_energy_with_fermi_level_at_valence_band_top_eV": {"+2": null, "+1": 1.68, "0": 2.8, "-1": 6.15, "-2": 8.59}, "formation_energy_with_fermi_level_in_mid_gap_eV": 2.8, "growth_for_these_energies": {"favours_the_defect": "most", "chemical_potentials_from_elements_at_0_K_eV": {"O": -1.1}, "in_equilibrium_with": ["the phases into which the crystal would decompose, in its place", "O₂ gas at 1000 K and 1 bar"]}, "opposite_growth": {"chemical_potentials_from_elements_at_0_K_eV": {"O": -3.07}, "in_equilibrium_with": ["the phases into which the crystal would decompose, in its place", "solid InGaO₃ from the Materials Project", "solid InO from Alexandria"], "adds_to_formation_energy_eV": 1.96}, "unpaired_electrons": {"+2": null, "+1": 1, "0": 0, "-2": 0}, "capture_of_a_carrier": {"charge_before": 1, "captures": "electron", "zero_phonon_line_eV": 1.87, "relaxation_energy_eV": null, "mean_phonon_energy_meV": null, "huang_rhys_factor": null, "classical_barrier_to_nonradiative_capture_eV": null, "emission_peak_if_radiative_eV": null, "emission_width_at_300_K_eV": null}}, "structure": {"cell": {"a": 8.94, "c": 10.578}, "sites": [["In", "18f", 0.0426, 0.2667, 0.2067], ["Ga", "3a", 0, 0, 0], ["Ga", "3b", 0, 0, 0.5], ["O", "18f", 0.0241, 0.2036, 0.4026], ["O", "18f", 0.0268, 0.185, 0.883]], "relaxed_in": "r²SCAN", "starting_structure": "a calculated one from the Alexandria database"}, "ground_state": {"method": "r²SCAN", "program": "our DFT code", "energy_above_hull_meV_per_atom": 20, "magnetic_order": "none"}, "notes_on_the_results": {"notes": ["Aligned by the mean electrostatic potential, HSE06's valence-band top lies 0.74 eV below r²SCAN's, and its conduction-band bottom 0.22 eV above r²SCAN's, whose gap is 2.03 eV with the supercell's settings. Unless it is said below, a deep level stays put while those edges move, so its depth changes by that edge's shift.", "The formation energies and levels are from single points in our DFT code with r²SCAN, at the same k-point, on the structures that VASP relaxed: the perfect cell's and the defect's at charges of +2, +1, 0, −1 and −2. The elements' energies are our DFT code's too, as the chemical potentials are. The structures, the spins, the orbitals that decide which states count and the relaxation that follows a capture are VASP's. So are r²SCAN's own gap and band edges above, and the energy by which the perfect crystal traps a carrier, which therefore compares only roughly with the energies here.", "The level (0/−2) takes more than one electron at once (negative U), and there the charge −1 lies 0.45 eV higher.", "At a charge of −2, it has 1 Ga at 2.02 Å, 3 In at 2.15 Å and 3 O at 2.43 Å. At a charge of 0, it has 1 O at 1.50 Å. At a charge of +1, with one unpaired electron and 69% of the atoms' spin on two O, it has 1 O at 1.39 Å. At a charge of +2, with two unpaired electrons and 57% of the atoms' spin on two O, it has 1 O at 1.32 Å.", "These energies put the crystal 20 meV per atom above its competing phases of other formulas, which is within the functional's error, so it is taken as level with them, which narrows the chemical potentials' range or fixes them. From its element at 0 K, whatever else that would form, it costs 1.10 eV less.", "Where a closed shell's last filled and first empty orbitals lay close in energy and were at least partly localised, our DFT code relaxed it in r²SCAN both without spin and as a triplet. For the charge of +2, where they lay 0.15 eV apart, the triplet was then relaxed in VASP too, and there it lies 0.10 eV lower than the closed shell, and so takes its place. So the spin at +2 is unsure in r²SCAN. No state with opposed spins and no net moment was sought.", "At a charge of +1 the defect can capture an electron from the conduction-band bottom, which frees 1.87 eV. The energy that the atoms then give to phonons is too sensitive to the small forces that were left on the initial structure, so it isn't given, and nor is what follows from it. Any error in HSE06's gap passes into these energies.", "That near the conduction-band bottom, and at so high a charge, (0/−2) may not lie in the gap at all, given the error of the correction for the cell's size.", "This method gives each carrier all of its band edge's move from r²SCAN to HSE06, or none of it, though a carrier may really take a part. Carriers that several atoms near the defect share are given none, which may leave the calculated state too low at a charge of +2 and +1. So the energy at a charge of +2 turns on that, and isn't settled. That leaves the list of stable charges and the level (+2/+1) unsettled.", "These numbers aren't settled, and are only for information. The charges that came out stable are +2, +1, 0 and −2. With the Fermi level at the valence-band top, the formation energy came out at 1.34 eV at a charge of +2. Counted from the valence-band top, the runs put the level (+2/+1) at 0.34 eV.", "The level (0/−2) lies inside r²SCAN's own conduction band, and would leave the gap if it moved with that edge to HSE06's. By this method, the last hole at a charge of +2 is bound hardly more deeply, if at all, than one that traps itself in the perfect crystal, which gains 0.37 eV with its self-interaction avoided. So it may belong or pass to the host, and that charge may not be stable. Each charge's spin was chosen in PBEsol, unless a triplet was run as above, and at a k-point that splits degenerate levels, so a higher one may be the true one. Only its likeliest places were calculated, so a lower one may have been missed. Only the nearest neighbours are listed, so longer bonds may be left out. HSE06 often makes so wide a gap too narrow, by a few tenths of an eV or, in the widest, by over 2 eV, so levels may lie further from one edge or both than is given, and one just inside the true gap may be missed. The edges' error also passes into the formation energies of charged states, and of those with a shallow or localised carrier."]}, "run_times": {"this_property": ["Our DFT code, r²SCAN single point, 7 runs: from 14 s (20 atoms, 54 k-points) to 98 s (81 atoms, 1 k-point, spin-polarised, charged cell) on 4 vCPUs (Intel Xeon), summing to 6.8 min.", "Our DFT code, HSE06 single point with band energies (20 atoms, 54 k-points, bands at 2 k-points): 84 s on 16 vCPUs (AMD EPYC).", "Our DFT code, r²SCAN single point with band energies (20 atoms, 81 k-points, bands at 4 k-points): 14 s on 4 vCPUs (AMD EPYC).", "Our DFT code, r²SCAN DFPT Γ-point phonons, permittivity and Born charges with their ground state (20 atoms, 54 k-points, further k-points of its own for the field's response): 79 s on 16 vCPUs (AMD EPYC).", "pydefect, finite-size charge corrections, 20 runs: 2 to 3 s each on 4 vCPUs (AMD EPYC), summing to 50 s.", "Our DFT code, r²SCAN relaxation of a supercell's atoms, to compare its spins, 2 runs (81 atoms, 1 k-point): 4.2 min (5 steps) and 12 min (spin-polarised, 6 steps) on 4 vCPUs (Intel Xeon).", "Its runs, timed or not, include those on the perfect crystal, and any on an element, but not those behind its hull of competing phases."]}}